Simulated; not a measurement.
{"formula": "Yb2Ru2O7", "space_group": "Fd-3m", "property": "surface energy and work function", "of": {"face": "(1 1 1)", "terminations": ["3 O, with YbRu3 at 0.50 Å beneath it as cut", "3 O, with O at 0.23 Å beneath it as cut"]}, "method": {"name": "r²SCAN on a slab", "program": "dft", "known_error": "In our r²SCAN tests on four faces of Fe and Ni, work functions were 0.25 to 1.0 eV too low, and Fe's mean surface energy matched measurement; other magnets' are untested."}, "notes": ["The slab was started in the crystal's magnetic order, and no other was tried at the face.", "Its f electrons can settle in other orbitals than the crystal's, which isn't checked directly. In our tests that moved a metal's surface energy by about 0.1 J/m², and made an oxide's far too high.", "The surface stress is rough: in our test on one face of a metal, it went from 0.8 to 1.9 N/m with the mesh and the thickness.", "The moments are sizes, for each element's outermost atoms, however deep those lie. Each is within a sphere whose radius is about 0.4 of its atom's shortest bond, so a change in that bond at the face changes the value by that alone.", "The cut breaks 9.1 Yb–O (2.18 to 2.44 Å) and 6.8 Ru–O (1.98 to 1.99 Å) bonds per nm², for the two new faces together.", "The slab's two sides differ, so its energy and stress are their means, and any pair of numbers is in the order of the terminations.", "The slab is bare and stoichiometric. A learned potential (PET-OMat) chose its cut and starting positions, from which r²SCAN relaxed it, with its middle held. A reconstruction may have been missed, and no other thickness was tried.", "The values leave out spin–orbit coupling.", "The remaining notes are on the crystal's structure and ground state.", "r²SCAN binds trivalent Yb too weakly, by about 0.6 eV for each Yb atom beyond its usual error, and divalent YbCl₂ by 0.4, in our tests against measurement. It also puts Yb's filled 4f levels too high, which narrows the gap of a compound of divalent Yb or closes it.", "The magnetic orders were compared without spin–orbit coupling, which is strong on Ru, and can change which is lowest.", "r²SCAN can give a metal moments that are too large, or that the real one lacks, and can choose the wrong order."], "caution": "The crystal's structure or ground state is in some doubt; see the notes after the results.", "structure": {"origin_choice": 2, "cell": {"a": 10.084}, "sites": [["Yb", "16c", 0, 0, 0], ["Ru", "16d", 0.5, 0.5, 0.5], ["O", "8a", 0.125, 0.125, 0.125], ["O", "48f", 0.4139, 0.125, 0.125]], "relaxed_in": "r²SCAN", "starting_structure": "a calculated one from the Materials Project", "slab": {"atoms": 44, "thickness_A": 11.6, "surface_cell": {"a": 7.13, "b": 7.13, "gamma": 120.0}}}, "values": {"mean_surface_energy_J_per_m2": 1.28, "work_function_eV": [3.85, 5.98], "mean_tensile_surface_stress_averaged_over_directions_N_per_m": 2.2, "outer_atoms_move_out_from_slab_middle_A": [{"O": -0.01}, {"O": -0.07}], "moment_within_spheres_of_topmost_atoms_μB": [{"Yb": 0.64, "Ru": 1.07}, {"Yb": 0.85, "Ru": 1.41}], "their_moment_within_spheres_in_the_crystal_μB": [{"Yb": 0.82, "Ru": 1.23}, {"Yb": 0.82, "Ru": 1.23}]}, "ground_state": {"method": "r²SCAN", "program": "dft", "energy_above_hull_meV_per_atom": 0, "magnetic_order": "antiferromagnetic", "kind_of_order_is_decided_in_this_method": false}, "notes_on_the_results": {"notes": ["The remaining notes are on the crystal's structure and ground state.", "The magnetic order is undecided, since the lowest states are too close to rank with confidence.", "The magnetic order is in doubt, since the runs that ranked the orders may have filled the orbitals differently.", "In its magnetic order, a distortion shifts atoms by up to 0.02 Å, which is averaged out in the structure that is given.", "With an open 4f shell on Yb, the crystal may really have a gap: in our tests r²SCAN left none in NaYbS₂, to which HSE06 gave 2.2 eV."]}, "run_times": {"this_property": ["The learned potential PET-OMat, first guess at the structure, which DFT may not use (22 atoms): 8 s on 4 vCPUs (AMD EPYC).", "The learned potential PET-OMat, screening and relaxations of candidate slabs, 4 runs: from 82 s (at most 96 atoms, 1 face) to 3.9 min (at most 96 atoms, 4 faces) on 16 vCPUs, summing to 9.7 min.", "r²SCAN relaxation in a fixed cell, 4 runs (spin-polarised, cell with vacuum): from 2.2 min (44 atoms, 36 k-points, 6 steps) to 22 min (66 atoms, 24 k-points, 14 steps) on 16 vCPUs (AMD EPYC), summing to 44 min.", "r²SCAN single point, 7 runs (spin-polarised): from 72 s (22 atoms, 832 k-points) to 8.3 min (66 atoms, 48 k-points, cell with vacuum) on 16 vCPUs, summing to 33 min.", "Together these used 23 vCPU-hours.", "These runs were for 4 cuts of its faces together."]}}